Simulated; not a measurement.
{"formula": "C13H17BrClNO2", "space_group": "P2_1", "property": "refractive index and optical absorption", "method": {"name": "r²SCAN+rVV10 by independent particles, moved to HSE06's gap, without excitons, local fields, phonons or spin–orbit coupling", "program": "dft", "known_error": "In our tests on three crystals of molecules or rare-gas atoms the refractive index was 6 to 9% too high, partly because their relaxed cells are denser than the measured ones."}, "notes": ["Local fields, which are strong in a molecule or a molecular ion, would lower the index most along its bonds, and can halve the birefringence, though they hardly changed a carbonate's.", "The onsets rest on HSE06's gap, which is too narrow in such crystals, and leave out excitons, which lower a real edge and so take back much of that error, or reverse it. In our two tests, that gap lay 0.3 and 0.4 eV above the measured edge of absorption.", "Coordinates of k are in the reciprocal axes of the conventional cell.", "The remaining notes are on the crystal's structure and ground state.", "In a crystal of molecules, the gap in r²SCAN+rVV10 was typically 35 to 45% narrower than by G₀W₀ in our tests."], "values": {"refractive_index_at_long_wavelengths": 1.67, "electronic_permittivity": 2.77, "refractive_index_at_589_nm": 1.69, "refractive_index_at_589_nm_by_polarisation": {"nearly perpendicular to the bc plane": 1.63, "along b": 1.64, "at 7° from c": 1.78}, "birefringence_at_long_wavelengths": 0.137, "birefringence_at_589_nm": 0.151, "abbe_number": 46, "onset_of_direct_absorption_at_1_per_μm_eV": 5.57, "onset_above_band_gap_eV": 0.05, "onset_of_direct_absorption_at_10_per_μm_eV": 5.59, "direct_absorption_at_589_nm_per_μm": 0, "efficiency_of_an_ideal_solar_cell_0.5_μm_thick_by_direct_absorption_percent": 0.0}, "structure": {"cell": {"a": 8.766, "b": 4.691, "c": 16.423, "beta": 89.34}, "sites": [["C", "2a", 0.0339, -0.0023, 0.2149], ["C", "2a", 0.04, 0.4307, 0.866], ["C", "2a", 0.0807, 0.7364, 0.6543], ["C", "2a", 0.1037, 0.5946, 0.7363], ["C", "2a", 0.1462, 0.6934, 0.5077], ["C", "2a", 0.1653, 0.6591, 0.8723], ["C", "2a", 0.196, 0.6262, 0.5908], ["C", "2a", 0.322, 0.5625, 0.9013], ["C", "2a", 0.3895, 0.2122, 0.3878], ["C", "2a", 0.4126, 0.3598, 0.8467], ["C", "2a", 0.4383, 0.3822, 0.6951], ["C", "2a", 0.4576, 0.5, 0.7681], ["C", "2a", 0.4655, 0.5387, 0.6162], ["H", "2a", 0.0342, 0.1924, 0.367], ["H", "2a", 0.0394, 0.9328, 0.0826], ["H", "2a", 0.0892, 0.2177, 0.8607], ["H", "2a", 0.0914, 0.9673, 0.6596], ["H", "2a", 0.0946, 0.8203, 0.2422], ["H", "2a", 0.1273, 0.8323, 0.9124], ["H", "2a", 0.1711, 0.3988, 0.727], ["H", "2a", 0.1996, 0.3923, 0.5942], ["H", "2a", 0.2916, 0.0742, 0.3781], ["H", "2a", 0.3484, 0.1648, 0.8346], ["H", "2a", 0.3911, 0.7496, 0.915], ["H", "2a", 0.3775, 0.3124, 0.4474], ["H", "2a", 0.3893, 0.3795, 0.3417], ["H", "2a", 0.3905, 0.1686, 0.6909], ["H", "2a", 0.4647, 0.3849, 0.5659], ["H", "2a", 0.5151, 0.2993, 0.8803], ["H", "2a", 0.5051, 0.7133, 0.7728], ["O", "2a", 0.1831, 0.7769, 0.7914], ["O", "2a", 0.3428, 0.7446, 0.6023], ["N", "2a", 0.1081, 0.7434, 0.4422], ["Br", "2a", 0.289, 0.3891, 0.0102], ["Cl", "2a", 0.1715, 0.2839, 0.2038]], "relaxed_in": "r²SCAN+rVV10", "starting_structure": "a measured one from the Crystallography Open Database"}, "ground_state": {"method": "r²SCAN+rVV10", "program": "dft", "energy_above_hull_meV_per_atom": 264, "magnetic_order": "none"}, "notes_on_the_results": {"notes": ["Every transition is moved up by 1.02 eV, which makes the least direct gap 5.57 eV, as in HSE06. The band gap in HSE06 is 5.52 eV, and without phonons nothing is absorbed between the two.", "The transition across r²SCAN+rVV10's least direct gap, at the zone-boundary point k = (0.5, 0, 0), is weak: its Kane energy 2|p|²/m is 0.93 eV, as a mean over polarisations. That is summed over the 2 transitions within about 0.03 eV of the lowest. The first transition at that point whose mean Kane energy is 1 eV or more lies 2.53 eV higher. But absorption is strong just above that gap, so the transition across the least direct gap doesn't describe the edge.", "Some polarisation reaches 1 per μm at 5.57 eV, and at 6.08 eV all of them do, a spread of 0.51 eV. The first polarisation lies at 5° from c and the last at 35° from a, 61° apart. In between, the strongest absorption falls back to 0.04 per μm, at 5.94 eV.", "Up to 13 eV, the mean ε₂, smoothed by 0.1 eV, has 5 peaks, of which the lowest in energy and the most prominent are 1.5 at 5.7 eV, 1.1 at 6.8 eV, 2.9 at 9.0 eV and 3.0 at 11.8 eV.", "The remaining notes are on the crystal's structure and ground state.", "Its volume ends 5% smaller than in the measured structure from which it began. The calculation leaves out thermal and zero-point expansion."]}, "run_times": {"this_property": ["HSE06 single point with band energies (70 atoms, 8 k-points, bands at 5 k-points): 50 s on 16 vCPUs (AMD EPYC).", "r²SCAN+rVV10 single point with independent-particle optics (70 atoms, 24 k-points, 266 bands, k·p interpolation between the k-points): 97 s on 16 vCPUs (Intel Xeon).", "r²SCAN+rVV10 single point with independent-particle optics (70 atoms, 24 k-points, 1 k-point for the optics, 112 empty bands): 50 s on 16 vCPUs (AMD EPYC).", "Together these used 53 vCPU-minutes."]}}